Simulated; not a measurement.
{"material": "K₀.₅Ag₀.₅NbO₃/AgNbO₃ on SrTiO₃(001)", "family": "junctions of perovskite oxides", "design": {"substrate": "SrTiO3", "face": "001", "first": "K0.5Ag0.5NbO3", "second": "AgNbO3"}, "junction": "K₀.₅Ag₀.₅NbO₃/AgNbO₃ on SrTiO₃(001)", "structure": "perovskite", "substrate": "SrTiO₃", "face": "(001)", "method": {"program": "dft", "version": "0.2.0 for most permittivities and relaxations of superlattices", "settings": "PAW at 520 eV. Each layer is relaxed in r²SCAN as a strained bulk crystal. Its band edges are those of a dielectric-dependent hybrid, which is PBE0 with its share of exact exchange set once to the inverse of the layer's electronic permittivity in r²SCAN. r²SCAN adds the shifts from a finer k-mesh and from spin–orbit coupling. The potentials at the atoms of an r²SCAN superlattice line up the two layers, whose middles are held while the interfaces relax, and the barriers are the mean of its two interfaces'."}, "check_against_measurements": {"summary": "The barrier for holes was compared with five measured junctions (Schafranek et al., 2011; Treske et al., 2015; Baniecki et al., 2017; Kim et al., 2019; Hoffmann et al., 2026), which are too few for a verdict. Two of the five are photoemission values that their authors think 0.3 and 0.4 eV too small, and two more junctions were left out since laboratories disagree. Its mean error was 0.58 eV in a value, more than the measured values' mean size of 0.34 eV, and 0.43 eV in a change between two junctions, which beats predicting no change (0.73 eV) only through one of the five. Two barriers calculated as 1.1 eV were measured as 0.16 and 0.30 eV, and one calculated as −0.54 eV as 0.15 eV. HSE06, which hadn't been chosen beforehand, did better on the same five, with 0.37 eV in a value and 0.16 eV in a change. The barrier for electrons did worse than predicting no change, with a mean error of 1.2 eV on six junctions, whose values were derived from valence offsets and gaps, or from tunnelling fits that their authors call underestimates (Kim et al., 2017 and 2019; Cho et al., 2021). Alloys and the gaps are unchecked.", "properties": {"barrier for holes": {"bar": "missed, with too few cases, an error in a change of 0.43 eV, against a bar of 0.35 and 0.73 for predicting no change, and an error in a value of 0.58 eV, against a bar of 0.17", "least_change_taken_as_resolved": "0.75 eV"}}, "failed": {"barrier for electrons": "an error in a change of 0.83 eV, against a bar of 0.13 and 0.27 for predicting no change"}}, "warnings": "An alloy is one small ordered cell, the interfaces are undoped, and the atoms don't vibrate. Whether a layer could be grown, or would relax its strain, separate or take another structure, is untested. Each bulk layer keeps a centre of inversion, so a ferroelectric is calculated unpolarised. The superlattice's free planes can polarise. In five junctions with a titanate, barring their moves in the plane changed the r²SCAN line-up by up to 0.05 eV. Relaxed in the DFT code's r²SCAN, eleven alloys' lattice constants lay from 0.1% below to 0.8% above the interpolated ones, so an alloy's strains can be out by that much. Two B cations in equal amounts are in rock-salt order, whose gap may be far from a random alloy's. The layers share an AO plane at one interface and a BO₂ plane at the other, and the barriers are the mean of the two. Those planes leave no charge even where the cations' valences differ, so any electron gas is left out.", "definitions": "The barrier for electrons is the second layer's conduction edge less the first's, and that for holes is the first's valence edge less the second's. Of the four methods, the last is the result, and the only one that the check against measurements speaks of. The substrate only sets the lattice in the plane. Strain is positive under tension, against a lattice that in an alloy is interpolated linearly between calculated ones.", "barriers_from_the_first_layer_into_the_second_eV": {"r²SCAN": {"electrons": 0.026, "holes": -0.253}, "HSE06": {"electrons": 0.029, "holes": -0.242}, "dielectric-dependent hybrid": {"electrons": -0.017, "holes": -0.374}, "that hybrid with spin–orbit coupling": {"electrons": -0.017, "holes": -0.394}}, "calculated_alignment": "between straddling and staggered, as one barrier is under 0.1 eV", "layers": [{"material": "K₀.₅Ag₀.₅NbO₃", "is_an_ordered_model_of_an_alloy": true, "strains_along_the_cell_vectors_in_the_plane_percent": [-1.41, -1.41], "principal_strains_in_the_plane_percent": [-1.41, -1.41], "strain_along_the_growth_percent": 0.94, "mean_bonds_A": {"Nb–O": 1.982}, "mean_B_O_B_angles_degrees": {"in the plane": 165.8, "across the plane": 168.6}, "electronic_permittivity_r2scan": 6.3, "share_of_exact_exchange": 0.159, "orbitals_of_the_edges_r2scan": {"valence": {"O 2p": 0.47, "Ag 4d": 0.529}, "conduction": {"Nb 4d": 1.0}}, "gap_eV": {"r²SCAN": 1.689, "HSE06": 2.682, "dielectric-dependent hybrid": 2.632, "that hybrid with spin–orbit coupling": 2.588}, "structure_before_relaxing_A": {"symbols": ["O", "O", "O", "O", "O", "O", "O", "O", "O", "O", "O", "O", "Nb", "Nb", "Nb", "Nb", "K", "Ag", "K", "Ag"], "cell": [[5.524, 0.0, 0.0], [0.0, 5.524, 0.0], [0.0, 0.0, 7.991801]], "positions": [[1.2429, 1.5191, -0.199791], [4.0049, 1.2429, 0.199791], [1.5191, 4.2811, -0.199791], [4.2811, 4.0049, 0.199791], [0.276206, 0.0, 1.99795], [2.485794, 2.762, 1.99795], [1.2429, 1.5191, 4.195691], [4.0049, 1.2429, 3.796109], [1.5191, 4.2811, 4.195691], [4.2811, 4.0049, 3.796109], [-0.276206, 0.0, 5.99385], [3.038206, 2.762, 5.99385], [0.0, 0.0, 0.0], [2.762, 2.762, 0.0], [0.0, 0.0, 3.9959], [2.762, 2.762, 3.9959], [2.762, 0.0, 1.99795], [0.0, 2.762, 1.99795], [2.762, 0.0, 5.99385], [0.0, 2.762, 5.99385]]}, "structure_after_relaxing_A": {"symbols": ["O", "O", "O", "O", "O", "O", "O", "O", "O", "O", "O", "O", "Nb", "Nb", "Nb", "Nb", "K", "Ag", "K", "Ag"], "cell": [[5.524, 0.0, 0.0], [0.0, 5.524, 0.0], [0.0, 0.0, 7.998595]], "positions": [[1.240899, 1.521101, 7.789851], [4.001906, 1.239904, -8e-06], [1.522094, 4.284096, 7.998603], [4.283101, 4.002899, 0.208744], [0.102548, 0.170794, 1.999649], [2.591275, 2.6594, 1.999649], [1.240899, 1.521101, 4.208041], [4.001906, 1.239904, 3.999306], [1.522094, 4.284096, 3.999289], [4.283101, 4.002899, 3.790554], [5.421452, -0.170794, 5.998946], [2.932725, 2.8646, 5.998946], [-0.0, -0.0, 0.0], [2.762, 2.762, 0.0], [-0.0, -0.0, 3.999297], [2.762, 2.762, 3.999297], [2.789783, -0.027762, 1.999649], [0.019536, 2.742438, 1.999649], [2.734217, 0.027762, 5.998946], [-0.019536, 2.781562, 5.998946]]}}, {"material": "AgNbO₃", "is_an_ordered_model_of_an_alloy": false, "strains_along_the_cell_vectors_in_the_plane_percent": [-0.56, -0.56], "principal_strains_in_the_plane_percent": [-0.56, -0.56], "strain_along_the_growth_percent": 0.52, "mean_bonds_A": {"Nb–O": 1.991}, "mean_B_O_B_angles_degrees": {"in the plane": 158.2, "across the plane": 163.7}, "electronic_permittivity_r2scan": 7.23, "share_of_exact_exchange": 0.138, "orbitals_of_the_edges_r2scan": {"valence": {"O 2p": 0.424, "Ag 4d": 0.575}, "conduction": {"Nb 4d": 0.999}}, "gap_eV": {"r²SCAN": 1.462, "HSE06": 2.469, "dielectric-dependent hybrid": 2.24, "that hybrid with spin–orbit coupling": 2.178}, "structure_before_relaxing_A": {"symbols": ["O", "O", "O", "O", "O", "O", "O", "O", "O", "O", "O", "O", "Nb", "Nb", "Nb", "Nb", "Ag", "Ag", "Ag", "Ag"], "cell": [[5.524, 0.0, 0.0], [0.0, 5.524, 0.0], [0.0, 0.0, 7.882423]], "positions": [[1.2429, 1.5191, -0.197059], [4.0049, 1.2429, 0.197059], [1.5191, 4.2811, -0.197059], [4.2811, 4.0049, 0.197059], [0.276202, 0.0, 1.970606], [2.485798, 2.762, 1.970606], [1.2429, 1.5191, 4.138271], [4.0049, 1.2429, 3.744152], [1.5191, 4.2811, 4.138271], [4.2811, 4.0049, 3.744152], [-0.276202, 0.0, 5.911817], [3.038202, 2.762, 5.911817], [0.0, 0.0, 0.0], [2.762, 2.762, 0.0], [0.0, 0.0, 3.941211], [2.762, 2.762, 3.941211], [2.762, 0.0, 1.970606], [0.0, 2.762, 1.970606], [2.762, 0.0, 5.911817], [0.0, 2.762, 5.911817]]}, "structure_after_relaxing_A": {"symbols": ["O", "O", "O", "O", "O", "O", "O", "O", "O", "O", "O", "O", "Nb", "Nb", "Nb", "Nb", "Ag", "Ag", "Ag", "Ag"], "cell": [[5.524, 0.0, 0.0], [0.0, 5.524, 0.0], [0.0, 0.0, 7.897162]], "positions": [[1.153519, 1.605676, 7.697595], [3.915519, 1.156324, 0.199567], [1.608481, 4.367676, 7.697595], [4.370481, 3.918324, 0.199567], [0.277247, 0.056653, 1.974291], [2.484753, 2.818653, 1.974291], [1.153519, 1.605676, 4.148148], [3.915519, 1.156324, 3.749014], [1.608481, 4.367676, 4.148148], [4.370481, 3.918324, 3.749014], [5.246753, -0.056653, 5.922872], [3.039247, 2.705347, 5.922872], [0.0, 0.0, -0.0], [2.762, 2.762, -0.0], [0.0, 0.0, 3.948581], [2.762, 2.762, 3.948581], [2.760352, -0.04939, 1.974291], [0.001648, 2.71261, 1.974291], [2.763648, 0.04939, 5.922872], [-0.001648, 2.81139, 5.922872]]}}], "superlattice": {"thicknesses_A": {"AgNbO₃": 21.7, "K₀.₅Ag₀.₅NbO₃": 26.0}, "atoms_held": [1, 3, 6, 8, 11, 14, 17, 20, 23, 26, 29, 31, 34, 36, 39, 42, 45, 48, 51, 53, 56, 59, 63, 66, 70, 73, 76, 79, 82, 85, 89, 92, 95, 98, 102, 105, 108, 111, 115, 118], "structure_before_relaxing_A": {"symbols": ["O", "O", "O", "O", "O", "O", "O", "O", "O", "O", "O", "O", "O", "O", "O", "O", "O", "O", "O", "O", "O", "O", "O", "O", "O", "O", "O", "O", "O", "O", "O", "O", "O", "Nb", "Nb", "Nb", "Nb", "Nb", "Nb", "Nb", "Nb", "Nb", "Nb", "Nb", "Ag", "Ag", "Ag", "Ag", "Ag", "Ag", "Ag", "Ag", "Ag", "Ag", "Ag", "O", "O", "O", "O", "O", "O", "O", "O", "O", "O", "O", "O", "O", "O", "O", "O", "O", "O", "O", "O", "O", "O", "O", "O", "O", "O", "O", "O", "O", "O", "O", "O", "O", "O", "O", "O", "O", "O", "O", "Nb", "Nb", "Nb", "Nb", "Nb", "Nb", "Nb", "Nb", "Nb", "Nb", "Nb", "Nb", "Nb", "K", "K", "K", "Ag", "Ag", "Ag", "K", "K", "K", "K", "Ag", "Ag", "Ag"], "cell": [[5.524, 0.0, 0.0], [0.0, 5.524, 0.0], [0.0, 0.0, 47.712629]], "positions": [[1.153519, 1.605676, 47.513062], [1.153519, 1.605676, 7.697595], [1.153519, 1.605676, 15.594757], [3.915519, 1.156324, 8.096729], [3.915519, 1.156324, 15.993891], [1.608481, 4.367676, 47.513062], [1.608481, 4.367676, 7.697595], [1.608481, 4.367676, 15.594757], [4.370481, 3.918324, 8.096729], [4.370481, 3.918324, 15.993891], [0.277247, 0.056653, 1.974291], [0.277247, 0.056653, 9.871453], [0.277247, 0.056653, 17.768615], [2.484753, 2.818653, 1.974291], [2.484753, 2.818653, 9.871453], [2.484753, 2.818653, 17.768615], [1.153519, 1.605676, 4.148148], [1.153519, 1.605676, 12.04531], [1.153519, 1.605676, 19.942472], [3.915519, 1.156324, 3.749014], [3.915519, 1.156324, 11.646176], [3.915519, 1.156324, 19.543338], [1.608481, 4.367676, 4.148148], [1.608481, 4.367676, 12.04531], [1.608481, 4.367676, 19.942472], [4.370481, 3.918324, 3.749014], [4.370481, 3.918324, 11.646176], [4.370481, 3.918324, 19.543338], [5.246753, 5.467347, 5.922872], [5.246753, 5.467347, 13.820034], [3.039247, 2.705347, 5.922872], [3.039247, 2.705347, 13.820034], [3.039247, 2.705347, 21.717196], [0.0, 0.0, -0.0], [0.0, 0.0, 7.897162], [0.0, 0.0, 15.794324], [2.762, 2.762, 7.897162], [2.762, 2.762, 15.794324], [0.0, 0.0, 3.948581], [0.0, 0.0, 11.845743], [0.0, 0.0, 19.742905], [2.762, 2.762, 3.948581], [2.762, 2.762, 11.845743], [2.762, 2.762, 19.742905], [2.760352, 5.47461, 1.974291], [2.760352, 5.47461, 9.871453], [2.760352, 5.47461, 17.768615], [0.001648, 2.71261, 1.974291], [0.001648, 2.71261, 9.871453], [0.001648, 2.71261, 17.768615], [2.763648, 0.04939, 5.922872], [2.763648, 0.04939, 13.820034], [5.522352, 2.81139, 5.922872], [5.522352, 2.81139, 13.820034], [5.522352, 2.81139, 21.717196], [1.240899, 1.521101, 23.5081], [1.240899, 1.521101, 31.506695], [1.240899, 1.521101, 39.50529], [4.001906, 1.239904, 23.716836], [4.001906, 1.239904, 31.715431], [4.001906, 1.239904, 39.714026], [4.001906, 1.239904, 47.712621], [1.522094, 4.284096, 23.716852], [1.522094, 4.284096, 31.715447], [1.522094, 4.284096, 39.714042], [4.283101, 4.002899, 23.925588], [4.283101, 4.002899, 31.924183], [4.283101, 4.002899, 39.922778], [4.283101, 4.002899, 0.208744], [0.102548, 0.170794, 25.716493], [0.102548, 0.170794, 33.715088], [0.102548, 0.170794, 41.713683], [2.591275, 2.6594, 25.716493], [2.591275, 2.6594, 33.715088], [2.591275, 2.6594, 41.713683], [1.240899, 1.521101, 27.924885], [1.240899, 1.521101, 35.92348], [1.240899, 1.521101, 43.922075], [4.001906, 1.239904, 27.71615], [4.001906, 1.239904, 35.714745], [4.001906, 1.239904, 43.71334], [1.522094, 4.284096, 27.716133], [1.522094, 4.284096, 35.714728], [1.522094, 4.284096, 43.713323], [4.283101, 4.002899, 27.507398], [4.283101, 4.002899, 35.505993], [4.283101, 4.002899, 43.504588], [5.421452, 5.353206, 21.717195], [5.421452, 5.353206, 29.71579], [5.421452, 5.353206, 37.714385], [5.421452, 5.353206, 45.71298], [2.932725, 2.8646, 29.71579], [2.932725, 2.8646, 37.714385], [2.932725, 2.8646, 45.71298], [-0.0, 0.0, 23.716844], [-0.0, 0.0, 31.715439], [-0.0, 0.0, 39.714034], [2.762, 2.762, 23.716844], [2.762, 2.762, 31.715439], [2.762, 2.762, 39.714034], [2.762, 2.762, 0.0], [-0.0, 0.0, 27.716141], [-0.0, 0.0, 35.714736], [-0.0, 0.0, 43.713331], [2.762, 2.762, 27.716141], [2.762, 2.762, 35.714736], [2.762, 2.762, 43.713331], [2.789783, 5.496238, 25.716493], [2.789783, 5.496238, 33.715088], [2.789783, 5.496238, 41.713683], [0.019536, 2.742438, 25.716493], [0.019536, 2.742438, 33.715088], [0.019536, 2.742438, 41.713683], [2.734217, 0.027762, 21.717195], [2.734217, 0.027762, 29.71579], [2.734217, 0.027762, 37.714385], [2.734217, 0.027762, 45.71298], [5.504464, 2.781562, 29.71579], [5.504464, 2.781562, 37.714385], [5.504464, 2.781562, 45.71298]]}, "structure_after_relaxing_A": {"symbols": ["O", "O", "O", "O", "O", "O", "O", "O", "O", "O", "O", "O", "O", "O", "O", "O", "O", "O", "O", "O", "O", "O", "O", "O", "O", "O", "O", "O", "O", "O", "O", "O", "O", "Nb", "Nb", "Nb", "Nb", "Nb", "Nb", "Nb", "Nb", "Nb", "Nb", "Nb", "Ag", "Ag", "Ag", "Ag", "Ag", "Ag", "Ag", "Ag", "Ag", "Ag", "Ag", "O", "O", "O", "O", "O", "O", "O", "O", "O", "O", "O", "O", "O", "O", "O", "O", "O", "O", "O", "O", "O", "O", "O", "O", "O", "O", "O", "O", "O", "O", "O", "O", "O", "O", "O", "O", "O", "O", "O", "Nb", "Nb", "Nb", "Nb", "Nb", "Nb", "Nb", "Nb", "Nb", "Nb", "Nb", "Nb", "Nb", "K", "K", "K", "Ag", "Ag", "Ag", "K", "K", "K", "K", "Ag", "Ag", "Ag"], "cell": [[5.524, 0.0, 0.0], [0.0, 5.524, 0.0], [0.0, 0.0, 47.712629]], "positions": [[1.169574, 1.601838, 47.440379], [1.153519, 1.605676, 7.697595], [1.134539, 1.615887, 15.578885], [3.915519, 1.156324, 8.096729], [3.870942, 1.116379, 15.951909], [1.61451, 4.385644, 47.720638], [1.608481, 4.367676, 7.697595], [1.616691, 4.373444, 15.631416], [4.370481, 3.918324, 8.096729], [4.398894, 3.890526, 16.011452], [0.20733, 0.145643, 1.976353], [0.277247, 0.056653, 9.871453], [0.226371, 0.113648, 17.769341], [2.52273, 2.688833, 1.980909], [2.484753, 2.818653, 9.871453], [2.517157, 2.713465, 17.754048], [1.117598, 1.629608, 4.17984], [1.153519, 1.605676, 12.04531], [1.159058, 1.602579, 20.003098], [3.855768, 1.111273, 3.822063], [3.915519, 1.156324, 11.646176], [3.901004, 1.145739, 19.619611], [1.620771, 4.385918, 4.081227], [1.608481, 4.367676, 12.04531], [1.587301, 4.349228, 19.764849], [4.39605, 3.892725, 3.718281], [4.370481, 3.918324, 11.646176], [4.366286, 3.924284, 19.554812], [5.262812, 5.426294, 5.92635], [5.246753, 5.467347, 13.820034], [3.028191, 2.726867, 5.920008], [3.039247, 2.705347, 13.820034], [2.969042, 2.853897, 21.729894], [-0.12245, -0.005767, 0.016756], [0.0, 0.0, 7.897162], [-0.034639, 0.152797, 15.788299], [2.762, 2.762, 7.897162], [2.797595, 2.903312, 15.793836], [-0.04281, 0.159484, 3.958758], [0.0, 0.0, 11.845743], [-0.019536, 0.148949, 19.743365], [2.793388, 2.91166, 3.94378], [2.762, 2.762, 11.845743], [2.786156, 2.904783, 19.726425], [2.691852, 5.57556, 1.976189], [2.760352, 5.47461, 9.871453], [2.698629, 5.577526, 17.76458], [0.014822, 2.747173, 1.952442], [0.001648, 2.71261, 9.871453], [0.075526, 2.818928, 17.783427], [2.717761, 0.09772, 5.93119], [2.763648, 0.04939, 13.820034], [5.544672, 2.86824, 5.937761], [5.522352, 2.81139, 13.820034], [5.551652, 2.874119, 21.760719], [1.253173, 1.511551, 23.533472], [1.240899, 1.521101, 31.506695], [1.214184, 1.560237, 39.500039], [3.980432, 1.21386, 23.74124], [4.001906, 1.239904, 31.715431], [4.006554, 1.271741, 39.7215], [3.935872, 1.177416, 47.80325], [1.527113, 4.27466, 23.702825], [1.522094, 4.284096, 31.715447], [1.540782, 4.325406, 39.71733], [4.317565, 3.976089, 23.947774], [4.283101, 4.002899, 31.924183], [4.266743, 4.033097, 39.921882], [4.360798, 3.928158, 0.180553], [0.105117, 0.155976, 25.721056], [0.102548, 0.170794, 33.715088], [0.102291, 0.173933, 41.716465], [2.60105, 2.677213, 25.727211], [2.591275, 2.6594, 33.715088], [2.585947, 2.668974, 41.714014], [1.26345, 1.514075, 27.924746], [1.240899, 1.521101, 35.92348], [1.254561, 1.502662, 43.91379], [4.026331, 1.246625, 27.722989], [4.001906, 1.239904, 35.714745], [3.980486, 1.210071, 43.711959], [1.559488, 4.311752, 27.729843], [1.522094, 4.284096, 35.714728], [1.52239, 4.26992, 43.7324], [4.319425, 3.979131, 27.510321], [4.283101, 4.002899, 35.505993], [4.313378, 3.97049, 43.488913], [5.398028, 5.364244, 21.727725], [5.421006, 5.350645, 29.718611], [5.421452, 5.353206, 37.714385], [5.403373, 5.358114, 45.718403], [2.943449, 2.867383, 29.718841], [2.932725, 2.8646, 37.714385], [2.961887, 2.86234, 45.716268], [-0.018474, 0.106158, 23.723478], [0.0, 0.0, 31.715439], [0.005327, -0.079079, 39.724696], [2.779954, 2.8625, 23.729418], [2.762, 2.762, 31.715439], [2.74387, 2.692697, 39.707377], [2.627844, 2.804212, -0.012189], [-0.083158, -0.008945, 27.717604], [0.0, 0.0, 35.714736], [-0.029497, 0.084282, 43.725289], [2.67331, 2.783448, 27.726643], [2.762, 2.762, 35.714736], [2.75802, 2.844816, 43.707611], [2.763309, 5.529159, 25.726864], [2.789783, 5.496238, 33.715088], [2.78295, 5.502826, 41.718007], [0.021855, 2.75237, 25.729794], [0.019536, 2.742438, 33.715088], [0.013614, 2.736231, 41.709408], [2.717587, 0.101153, 21.735729], [2.719189, 0.038677, 29.725986], [2.734217, 0.027762, 37.714385], [2.693973, 0.074603, 45.71019], [5.479221, 2.764968, 29.72554], [5.504464, 2.781562, 37.714385], [5.470355, 2.796677, 45.686674]]}}, "run_times": ["r²SCAN relaxation of a strained layer in the DFT code, 4 runs (20 atoms): 22 to 39 s each on 16 vCPUs (AMD EPYC).", "r²SCAN bands and permittivity of a strained layer in the DFT code, 2 runs (20 atoms): 45 to 57 s each on 16 vCPUs (AMD EPYC).", "r²SCAN, HSE06, dielectric-dependent hybrid and spin–orbit levels of a strained layer in the DFT code, 2 runs (20 atoms): 90 to 160 s each on 16 vCPUs (AMD EPYC, Intel Xeon).", "r²SCAN relaxation of the superlattice (120 atoms): 827 s on 16 vCPUs (Intel Xeon)."]}